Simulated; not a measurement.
{"material": "amorphous Si₉₃Ta₇ oxide", "family": "silicate, aluminate and oxynitride glasses", "design": {"Al": 0, "Mg": 0, "Sr": 0, "La": 0, "Y": 0, "Sc": 0, "Ta": 7, "Ti": 0, "nitrogen": 0}, "nominal_atomic_percent": {"Si": 30.64, "Ta": 2.31, "O": 67.05}, "method": "A learned potential (a NEP fitted to r²SCAN) cooled 16 melts of about 401 atoms from 4123 K at 7 K/ps in LAMMPS. Anions were kept from pairing in the melts, and any percentage of N in the name is of the anions. The densities and neighbours are the potential's, at 300 K, over the 16 that stayed amorphous. The mean coordination counts the anions around a cation, which lie within 2.1 Å of Si and 2.6 Å of Ta. The neighbours are counted in the same way. The rest are means over small cells, which the potential quenched faster. r²SCAN in the DFT code relaxed the atoms without spin, in a cell whose volume the potential had set, and HSE06 was run on the result. A gap lies between a cell's highest filled and lowest empty levels at Γ, so tail and defect states count. The formation energy is from the elements' crystals and O₂ and N₂ molecules, with no correction. The quench is many orders of magnitude faster than any real melt's, and the glass has no hydrogen or pores, so a deposited film may be denser or lighter. This composition may crystallise or unmix when it is really melted.", "check_against_measurements": {"summary": "This method's density was compared with 56 measurements on bulk silicate, aluminate and oxynitride glasses, of which 23 were new after the potential's last refit. It was 4% low on average and 11% low at worst, in the only glass with Ta, and a change between two glasses was off by 3.7% (root mean square). Only one glass had Ti, and every one with nitrogen also had Mg, Sr, Sc, Y or La. The number density is the same quantity over the known mean mass, so it has the same errors. No deposited film was compared, and nor was any gap, formation energy or coordination number.", "properties": {"density": {"bar": "met", "least_change_taken_as_resolved": "8%"}, "number density": {"bar": "met", "least_change_taken_as_resolved": "8%"}}}, "density_g_per_cm3": {"mean": 2.555, "standard_error": 0.021}, "atoms_per_nm3": {"mean": 65.429, "standard_error": 0.393}, "mean_coordination": {"mean": 4.07, "standard_error": 0.004}, "formation_energy_ev_per_atom": {"mean": -2.91, "standard_error": 0.006}, "r2scan_gap_ev": {"mean": 4.868, "standard_error": 0.178}, "hse06_gap_ev": {"mean": 6.073, "standard_error": 0.18}, "each_glass_density_g_per_cm3": [2.681, 2.479, 2.565, 2.594, 2.471, 2.696, 2.412, 2.583, 2.561, 2.499, 2.591, 2.446, 2.659, 2.519, 2.58, 2.536], "neighbours": {"Si": {"O": {"number": 4.001, "distance_angstrom": 1.624}}, "Ta": {"O": {"number": 4.986, "distance_angstrom": 1.937}}}, "small_cells": {"asked": 6, "relaxed": 6, "with_hse06": 6, "whose_relaxation_ended_early": 0, "with_crystalline_order": 0}, "run_times": ["a learned potential's quench at 7 K/ps in LAMMPS, 4 melts to a run, 4 runs (400 to 401 atoms): 4,148 to 4,281 s each on 4 vCPUs (AMD EPYC).", "a learned potential's quench of 6 small cells in LAMMPS (79 atoms): 179 s on 4 vCPUs (AMD EPYC).", "r²SCAN relaxation, 6 runs (79 to 82 atoms): 23 to 36 s each on 16 vCPUs (AMD EPYC, Intel Xeon).", "r²SCAN single point, 6 runs (79 to 82 atoms): 5 to 17 s each on 16 vCPUs (AMD EPYC, Intel Xeon).", "HSE06 single point, 6 runs (79 to 82 atoms): 15 to 27 s each on 16 vCPUs (AMD EPYC, Intel Xeon)."]}